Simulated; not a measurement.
{"formula": "Ga5P3Se3", "space_group": "Pmm2", "property": "point defect", "of": {"defect": "Se vacancy", "site": ["Se", "1b", 0, 0.5, 0.2591]}, "method": {"name": "r²SCAN supercell at one k-point, searched from several starting structures in PBEsol, corrected for its size, and set against HSE06's band edges", "program": "VASP 6.6.1, with our DFT code for the band edges and the permittivity, and pydefect 0.10.1 for the correction", "known_error": "Seven anion vacancies' levels were 0.6 eV from measured ones on average; formation energies were 0.5 eV off for Schottky and Frenkel pairs, nearly all in halides, and a like calculation of neutral oxygen vacancies was 0.8 eV off."}, "caution": "Some of these results are doubtful; see the notes after them.", "values": {"host_band_gap_eV": 1.59, "stable_charges": [0, -1, -2], "transition_levels": [{"charges": "0/-1", "above_valence_band_eV": 0.97, "below_conduction_band_eV": 0.62}, {"charges": "-1/-2", "above_valence_band_eV": 1.42, "below_conduction_band_eV": 0.17}], "formation_energy_with_fermi_level_at_valence_band_top_eV": {"+2": 1.43, "+1": 1.6, "0": 1.26, "-1": 2.23, "-2": 3.66}, "formation_energy_with_fermi_level_in_mid_gap_eV": 1.26, "growth_for_these_energies": {"favours_the_defect": "most", "chemical_potentials_from_elements_at_0_K_eV": {"Se": -0.73}, "in_equilibrium_with": ["the phases into which the crystal would decompose, in its place", "solid Ga₂Se₃ from the Materials Project", "solid Ga₇Se₁₀ (structure by analogy)"]}, "opposite_growth": {"chemical_potentials_from_elements_at_0_K_eV": {"Se": -0.47}, "in_equilibrium_with": ["the phases into which the crystal would decompose, in its place", "elemental P", "solid GaP from the Materials Project", "solid Ga₂Se₃ from the Materials Project"], "adds_to_formation_energy_eV": 0.26}, "unpaired_electrons": {"0": 0, "-1": 1, "-2": 0}, "capture_of_a_carrier": {"charge_before": -1, "captures": "hole", "zero_phonon_line_eV": 0.97, "relaxation_energy_eV": 0.23, "mean_phonon_energy_meV": 26, "huang_rhys_factor": 9.0, "classical_barrier_to_nonradiative_capture_eV": 0.6, "emission_peak_if_radiative_eV": 0.74, "emission_width_at_300_K_eV": 0.27}}, "structure": {"cell": {"a": 3.86, "b": 11.578, "c": 5.509}, "sites": [["Ga", "1a", 0, 0, 0], ["Ga", "2g", 0, 0.3365, 0.0084], ["Ga", "2h", 0.5, 0.1632, 0.4969], ["P", "1c", 0.5, 0, 0.7516], ["P", "2g", 0, 0.1667, 0.2493], ["Se", "1b", 0, 0.5, 0.2591], ["Se", "2h", 0.5, 0.3412, 0.7306]], "relaxed_in": "r²SCAN", "starting_structure": "a calculated one, made by putting other elements into a structure from the Materials Project or the Crystallography Open Database and relaxing it with the learned potential PET-OMat"}, "ground_state": {"method": "r²SCAN", "program": "our DFT code", "energy_above_hull_meV_per_atom": 6, "magnetic_order": "none"}, "notes_on_the_results": {"notes": ["Charges from +2 to −2 were calculated, in a supercell of 55 atoms whose images lie 9.5 Å apart. There, at one mean-value k-point, away from Γ, VASP relaxed 14 defect structures with PBEsol, and then, with r²SCAN, the best at each charge that the defect held. A relaxation stops, often at its first step in the second functional, once it is predicted to gain under 4 meV more in the first or 8 meV in the second, and that gain is counted. One that runs out of steps may have up to 50 meV left. The size correction (after Kumagai and Oba) uses a static permittivity of 10.4 to 11.9 by axis. Of two sites it is on the one that is lowest at a charge of +2, by 0.91 eV in PBEsol. Its other charges were started only there, and on another site its levels may differ.", "Aligned by the mean electrostatic potential, HSE06's valence-band top lies 0.30 eV below r²SCAN's, and its conduction-band bottom 0.23 eV above r²SCAN's, whose gap is 1.06 eV with the supercell's settings. Unless it is said below, a deep level stays put while those edges move, so its depth changes by that edge's shift.", "No positive state was found to be stable in the gap (though the crossing (+2/0) lies only 0.08 eV inside the valence band).", "At a charge of 0, its 2 nearest Ga (at first 2.34 Å away) move about 0.35 Å inwards. At a charge of −1, with one unpaired electron and 52% of the atoms' spin on two Ga, its 2 nearest Ga (at first 2.34 Å away) move about 0.45 Å inwards. At a charge of −2, its 2 nearest Ga (at first 2.34 Å away) move about 0.6 Å inwards.", "At a charge of +2 it or the atoms near it can rearrange, but the best such structure that was found misses being stable by 0.17 eV where it comes nearest: its 2 nearest Ga (at first 2.34 Å away) move about 0.6 Å outwards.", "These energies put the crystal 6 meV per atom above its competing phases of other formulas, which is within the functional's error, so it is taken as level with them, which narrows the chemical potentials' range or fixes them.", "At a charge of −1 the defect can capture a hole from the valence-band top, which frees 0.97 eV. The atoms then move, by 2.3 amu^½ Å in mass-weighted distance, and give 0.23 eV to phonons, so the emission peaks at 0.74 eV. Of that relaxation, 0.05 eV is the correction for the cell's size, mostly for the ions' polarisation beyond it. The motion and its forces are only those within the cell. By the forces that set off that motion, the phonons' mean energy is 26 meV, and so the Huang–Rhys factor is 9.0. That makes the band 0.18 eV wide at half its height in the cold, and 0.27 eV at 300 K. The two states' parabolas cross 0.60 eV up, which is the classical barrier to capture without light. Any error in HSE06's gap passes into these energies. Stiff modes rule the phonons' mean energy, so the Huang–Rhys factor is a lower bound. In our tests in GaN, this method's emission peaks were 0.15 to 0.9 eV too low.", "That near the conduction-band bottom, and at so high a charge, (−1/−2) may not lie in the gap at all, given the error of the correction for the cell's size.", "The level (−1/−2) lies inside r²SCAN's own conduction band, and would leave the gap if it moved with that edge to HSE06's.", "The remaining notes are on the crystal's structure and ground state.", "At its size, the gap in r²SCAN is typically 20 to 40% too narrow, by our tests, and can be under half the real one."]}, "run_times": {"this_property": ["Our DFT code, r²SCAN single point (11 atoms, 32 k-points): 10 s on 4 vCPUs (AMD EPYC).", "Our DFT code, HSE06 single point with band energies (11 atoms, 64 k-points, bands at 4 k-points): 1.8 min on 16 vCPUs (AMD EPYC).", "Our DFT code, r²SCAN single point with band energies (11 atoms, 72 k-points, bands at 4 k-points): 13 s on 4 vCPUs (AMD EPYC).", "Our DFT code, r²SCAN DFPT Γ-point phonons, permittivity and Born charges with their ground state (11 atoms, 100 k-points, 384-point k-mesh for the density and further k-points of its own for the field's response): 87 s on 16 vCPUs (AMD EPYC).", "pydefect, finite-size charge corrections, 16 runs: 2 to 4 s each on 4 vCPUs, summing to 39 s.", "Its runs, timed or not, include those on the perfect crystal, and any on an element, but not those behind its hull of competing phases."]}}